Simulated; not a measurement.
{"subject": "Diffusion of Zn along the Σ19 (331)[1-10] symmetric tilt boundary of Cu (fcc)", "series": ["Solutes and the host's own atoms diffusing along the Σ19 (331)[1-10] symmetric tilt boundary of Cu (fcc), in which the moving element changes", "Diffusion of Zn along grain boundaries of Cu (fcc), in which the boundary changes", "Diffusion of Zn along the Σ19 (331)[1-10] symmetric tilt boundary of metals, in which the host changes"], "method": "Plane-wave PAW r²SCAN, at a cutoff of 450 eV, with no spin–orbit coupling, zero-point energy, tunnelling or entropy. The periodic cell has 224 sites and one defect, 10.1 Å from its images. Its size is fixed, as are the atoms at its second boundary, 11.7 Å away. The perfect crystal's cell has 108 sites, and meshes that are about as dense. A learned potential proposed the defect's forms and the hops between them, some of several atoms at once, within about 4.5 Å of the boundary. An optimiser of ours then relaxed on r²SCAN's forces the forms that might be lowest, and the forms and saddles of the lowest routes, aiming at 0.03 eV/Å, on 4 k-points and with a Gaussian smearing of 0.25 eV. Those runs had no spin. Hops in which atoms pass from site to site in a ring round the cell were left out. Each relaxed hop was traced from end to end, in steps that move no atom by more than about 1 Å, so a short one may have no points but its ends and its top. No frequencies were calculated. Each energy is a single point on 24 k-points, with a search for lower electronic states, extrapolated from a smearing of 0.15 eV. There the program solves a few k-points and interpolates to the rest, and the search's trials take a coarser mesh. The other methods are such single points on r²SCAN's deciding structures, on 24 k-points, scaled to their own volume of Cu: PBEsol (360 eV, lengths × 0.9964) and RPBE (360 eV, lengths × 1.0269). Lengths, charges and moments are r²SCAN's. A route is a chain of hops that carries Zn on without end, at least partly along the named direction, and its migration barrier is its highest point over that defect's lowest form. A guest and its vacancy or extra atom travel together, within about half the cell's width, so routes on which they part are left out. Each activation energy counts from the lowest state in its own cell, so where the boundary binds the mover it can have a higher one than the crystal and still carry more. An activation energy adds the cost of forming that defect from the lowest state of Zn in the same cell, with the host's atoms taken from or given to the perfect crystal.", "known_errors": "In random cases without a gap, a second search, twice as hard and on another potential, changed the easiest direction's value by 0.03 eV on average (2% of the mean value), and by over 0.1 eV in 4 of 32, and the other direction's by 0.02 eV on average (1% of the mean value), and by over 0.1 eV in 3 of 32. In tests, mostly of metals' grain boundaries, a new search in a cell of about twice the area changed the easiest direction's value by 0.15 eV on average (8% of the mean value), and by over 0.1 eV in 7 of 12, and the other direction's by 0.13 eV on average (6% of the mean value), and by over 0.1 eV in 3 of 11. One ordered boundary or interface at 0 K isn't a real one, which is more disordered and has many routes.", "lab_check": "This sort missed its lab check, of activation energies in metals. Differences between guests in one metal were off by 0.41 eV, or 148% of their measured size. Differences between metals' self-diffusion were off by 0.50 eV, or 54% of their measured size. Most guests' measurements are of the triple product, which includes segregation, and were compared with the route's top over the guest in the perfect crystal. The median of three of our higher-energy boundaries stood for a polycrystal. Each was taken in its easiest direction, though a real polycrystal needs the harder ones too.", "clean_boundary": {"method": "r²SCAN", "crystal": "fcc", "sigma": 19, "disorientation_deg": 26.53, "energy_J_m2": 0.893, "excess_volume_A": 0.22, "work_of_separation_J_m2": 2.73, "roomiest_hole_radius_A": 2.01, "roomiest_hole_radius_in_the_bulk_A": 1.79, "repeat_in_coincidence_cells": 2, "found_by": "A search of 4,883 trials on interatomic potentials, ranked by the learned PET-MAD, varied the grains' slide, the boundary's number of atoms and its repeat, at the crystal's composition. r²SCAN relaxed the lowest candidates, and this is the lowest of those that ended soundly, or the simplest that ties with it. Another form lies within 3% of its energy."}, "in_the_perfect_crystal": [{"defect": "Zn on a site", "searched": {"PET-MAD": {"starts": 5, "forms": 1}, "r²SCAN": {"forms": 1}}, "forms": [{"form": "A", "Zn": {"neighbours_A": {"Cu": [2.54, 2.54, 2.54, 2.54, 2.54, 2.54, 2.54, 2.54, 2.54, 2.55, 2.55, 2.55]}, "next_atom_beyond_those_A": 3.58, "Voronoi_volume_A3": 11.6, "from_the_nearest_Cu_site_A": 0.0, "Bader_charge_e": 0.24}, "over_the_lowest_form_eV": {"r²SCAN": 0.0}}], "lowest_form_over_the_lowest_state_of_Zn_here_eV": {"r²SCAN": 0.0, "PBEsol": 0.0, "RPBE": 0.0}}, {"defect": "Zn in place of Cu, with one Cu vacancy", "searched": {"PET-MAD": {"starts": 20, "forms": 8, "paths": 21}, "r²SCAN": {"forms": 8, "paths": 2, "further_tops_looked_at": 9}}, "forms": [{"form": "A", "Zn": {"neighbours_A": {"Cu": [2.5, 2.51, 2.51, 2.51, 2.53, 2.53, 2.56, 2.56, 2.57, 2.57, 2.6]}, "next_atom_beyond_those_A": 3.5, "Voronoi_volume_A3": 12.6, "from_the_nearest_Cu_site_A": 0.07, "Bader_charge_e": 0.24}, "emptiest_Cu_site_before_it_was_emptied": {"neighbours_A": {"Cu": [2.53, 2.53, 2.53, 2.53, 2.53, 2.53, 2.53, 2.53, 2.53, 2.53, 2.53, 2.53]}, "next_atom_beyond_those_A": 3.58, "Voronoi_volume_A3": 11.4}, "nearest_atom_to_that_site_now_A": 2.46, "Zn_to_that_A": 2.46, "over_the_lowest_form_eV": {"r²SCAN": 0.0}}, {"form": "B", "Zn": {"neighbours_A": {"Cu": [2.54, 2.54, 2.54, 2.54, 2.54, 2.54, 2.55, 2.55, 2.55, 2.55, 2.55, 2.55]}, "next_atom_beyond_those_A": 3.58, "Voronoi_volume_A3": 11.7, "from_the_nearest_Cu_site_A": 0.0, "Bader_charge_e": 0.25}, "emptiest_Cu_site_before_it_was_emptied": {"neighbours_A": {"Cu": [2.53, 2.53, 2.53, 2.53, 2.53, 2.53, 2.53, 2.53, 2.53, 2.53, 2.53, 2.53]}, "next_atom_beyond_those_A": 3.58, "Voronoi_volume_A3": 11.4}, "nearest_atom_to_that_site_now_A": 2.49, "Zn_to_that_A": 7.58, "over_the_lowest_form_eV": {"r²SCAN": 0.06}}, {"form": "C", "Zn": {"neighbours_A": {"Cu": [2.53, 2.54, 2.54, 2.54, 2.54, 2.54, 2.55, 2.55, 2.55, 2.55, 2.55, 2.55]}, "next_atom_beyond_those_A": 3.57, "Voronoi_volume_A3": 11.7, "from_the_nearest_Cu_site_A": 0.01, "Bader_charge_e": 0.24}, "emptiest_Cu_site_before_it_was_emptied": {"neighbours_A": {"Cu": [2.53, 2.53, 2.53, 2.53, 2.53, 2.53, 2.53, 2.53, 2.53, 2.53, 2.53, 2.53]}, "next_atom_beyond_those_A": 3.58, "Voronoi_volume_A3": 11.4}, "nearest_atom_to_that_site_now_A": 2.49, "Zn_to_that_A": 4.37, "over_the_lowest_form_eV": {"r²SCAN": 0.07}}], "lowest_form_over_the_lowest_state_of_Zn_here_eV": {"r²SCAN": 1.09, "PBEsol": 1.18, "RPBE": 0.94}, "main_hops": [{"hop": 1, "between_forms": ["A", "A"], "atoms_that_move_A": [["Zn", 2.39]], "Zn_at_the_top": {"neighbours_A": {"Cu": [2.34, 2.35, 2.35, 2.35, 2.73, 2.73, 2.74, 2.74]}, "next_atom_beyond_those_A": 3.32, "Voronoi_volume_A3": 14.5, "Bader_charge_e": 0.32}, "top_over_its_two_ends_eV": {"r²SCAN": [0.59, 0.59]}, "top_over_the_lowest_form_eV": {"r²SCAN": 0.59}}, {"hop": 2, "between_forms": ["A", "C"], "atoms_that_move_A": [["Cu", 2.46]], "Cu_at_the_top": {"neighbours_A": {"Cu": [2.33, 2.34, 2.34, 2.34, 2.72, 2.72, 2.72, 2.72]}, "next_atom_beyond_those_A": 3.27, "Voronoi_volume_A3": 14.4, "Bader_charge_e": 0.08}, "top_over_its_two_ends_eV": {"r²SCAN": [0.81, 0.74]}, "top_over_the_lowest_form_eV": {"r²SCAN": 0.81}}], "lowest_route_in_any_direction": {"hops_in_a_repeat": 7, "repeat_A": 2.53, "highest_hop": 2, "migration_barrier_eV": {"r²SCAN": 0.81, "PBEsol": 0.82, "RPBE": 0.7}}}, {"defect": "Zn as an interstitial, or on a site beside an interstitial Cu atom", "not_calculated": "The learned potential put this defect's forms, and any routes that it found, over 1 eV above another's."}], "at_the_boundary": [{"defect": "Zn on a site", "searched": {"PET-MAD": {"starts": 27, "forms": 11}, "r²SCAN": {"forms": 9}}, "forms": [{"form": "A", "Zn": {"height_A": 2.29, "neighbours_A": {"Cu": [2.54, 2.54, 2.57, 2.57, 2.58, 2.58, 2.63, 2.63, 2.65, 2.65, 2.71, 2.73, 2.73]}, "next_atom_beyond_those_A": 3.66, "Voronoi_volume_A3": 12.4, "from_the_nearest_Cu_site_A": 0.02, "Bader_charge_e": 0.27}, "over_the_lowest_form_eV": {"r²SCAN": 0.0}}, {"form": "B", "Zn": {"height_A": 0.91, "neighbours_A": {"Cu": [2.43, 2.43, 2.45, 2.45, 2.46, 2.51, 2.54, 2.54, 2.59, 2.6]}, "next_atom_beyond_those_A": 3.1, "Voronoi_volume_A3": 12.2, "from_the_nearest_Cu_site_A": 0.04, "Bader_charge_e": 0.23}, "over_the_lowest_form_eV": {"r²SCAN": 0.03}}, {"form": "C", "Zn": {"height_A": 1.72, "neighbours_A": {"Cu": [2.45, 2.45, 2.49, 2.49, 2.52, 2.53, 2.54, 2.54, 2.6, 2.6, 2.6]}, "next_atom_beyond_those_A": 3.27, "Voronoi_volume_A3": 12.1, "from_the_nearest_Cu_site_A": 0.04, "Bader_charge_e": 0.23}, "over_the_lowest_form_eV": {"r²SCAN": 0.04}}], "lowest_form_over_the_lowest_state_of_Zn_here_eV": {"r²SCAN": 0.0, "PBEsol": 0.0, "RPBE": 0.0}}, {"defect": "Zn in place of Cu, with one Cu vacancy", "searched": {"PET-MAD": {"starts": 263, "forms": 251, "paths": 466}, "r²SCAN": {"forms": 18, "paths": 14, "further_tops_looked_at": 37}}, "forms": [{"form": "A", "Zn": {"height_A": 0.71, "neighbours_A": {"Cu": [2.66, 2.66, 2.71, 2.74, 2.74, 2.75, 2.75, 2.76, 2.76, 2.79, 2.8]}, "next_atom_beyond_those_A": 3.28, "Voronoi_volume_A3": 15.8, "from_the_nearest_Cu_site_A": 1.14, "Bader_charge_e": 0.35}, "emptiest_Cu_site_before_it_was_emptied": {"height_A": 0.04, "neighbours_A": {"Cu": [2.39, 2.48, 2.51, 2.51, 2.51, 2.51, 2.53, 2.53, 2.73, 2.73, 2.73]}, "next_atom_beyond_those_A": 3.34, "Voronoi_volume_A3": 12.4}, "nearest_atom_to_that_site_now_A": 1.34, "Zn_to_that_A": 1.34, "over_the_lowest_form_eV": {"r²SCAN": 0.0}}, {"form": "B", "Zn": {"height_A": 0.07, "neighbours_A": {"Cu": [2.42, 2.49, 2.49, 2.54, 2.54, 2.63, 2.64, 2.64, 2.64, 2.75]}, "next_atom_beyond_those_A": 3.4, "Voronoi_volume_A3": 13.7, "from_the_nearest_Cu_site_A": 0.19, "Bader_charge_e": 0.25}, "emptiest_Cu_site_before_it_was_emptied": {"height_A": 0.92, "neighbours_A": {"Cu": [2.42, 2.42, 2.44, 2.44, 2.44, 2.48, 2.53, 2.53, 2.56, 2.56]}, "next_atom_beyond_those_A": 3.12, "Voronoi_volume_A3": 11.9}, "nearest_atom_to_that_site_now_A": 2.3, "Zn_to_that_A": 2.3, "over_the_lowest_form_eV": {"r²SCAN": 0.13}}, {"form": "C", "Zn": {"height_A": 0.0, "neighbours_A": {"Cu": [2.38, 2.49, 2.49, 2.49, 2.57, 2.58, 2.67, 2.71, 2.79, 2.79]}, "next_atom_beyond_those_A": 3.16, "Voronoi_volume_A3": 13.9, "from_the_nearest_Cu_site_A": 0.14, "Bader_charge_e": 0.27}, "emptiest_Cu_site_before_it_was_emptied": {"height_A": 0.04, "neighbours_A": {"Cu": [2.39, 2.48, 2.51, 2.51, 2.51, 2.51, 2.53, 2.53, 2.73, 2.73, 2.73]}, "next_atom_beyond_those_A": 3.34, "Voronoi_volume_A3": 12.4}, "nearest_atom_to_that_site_now_A": 2.11, "Zn_to_that_A": 2.4, "over_the_lowest_form_eV": {"r²SCAN": 0.17}}, {"form": "D", "Zn": {"height_A": 0.96, "neighbours_A": {"Cu": [2.39, 2.41, 2.42, 2.44, 2.45, 2.45, 2.53, 2.56, 2.56]}, "next_atom_beyond_those_A": 3.21, "Voronoi_volume_A3": 12.6, "from_the_nearest_Cu_site_A": 0.07, "Bader_charge_e": 0.2}, "emptiest_Cu_site_before_it_was_emptied": {"height_A": 0.92, "neighbours_A": {"Cu": [2.42, 2.42, 2.44, 2.44, 2.44, 2.48, 2.53, 2.53, 2.56, 2.56]}, "next_atom_beyond_those_A": 3.12, "Voronoi_volume_A3": 11.9}, "nearest_atom_to_that_site_now_A": 2.32, "Zn_to_that_A": 2.51, "over_the_lowest_form_eV": {"r²SCAN": 0.18}}, {"form": "E", "Zn": {"height_A": 0.92, "neighbours_A": {"Cu": [2.4, 2.41, 2.47, 2.52, 2.52, 2.53, 2.53, 2.54, 2.54]}, "next_atom_beyond_those_A": 3.18, "Voronoi_volume_A3": 13.4, "from_the_nearest_Cu_site_A": 0.15, "Bader_charge_e": 0.24}, "emptiest_Cu_site_before_it_was_emptied": {"height_A": 0.04, "neighbours_A": {"Cu": [2.39, 2.48, 2.51, 2.51, 2.51, 2.51, 2.53, 2.53, 2.73, 2.73, 2.73]}, "next_atom_beyond_those_A": 3.34, "Voronoi_volume_A3": 12.4}, "nearest_atom_to_that_site_now_A": 2.1, "Zn_to_that_A": 2.34, "over_the_lowest_form_eV": {"r²SCAN": 0.19}}, {"form": "F", "Zn": {"height_A": 0.03, "neighbours_A": {"Cu": [2.41, 2.46, 2.5, 2.52, 2.54, 2.56, 2.57, 2.58, 2.72, 2.73, 2.77]}, "next_atom_beyond_those_A": 3.31, "Voronoi_volume_A3": 12.7, "from_the_nearest_Cu_site_A": 0.02, "Bader_charge_e": 0.25}, "emptiest_Cu_site_before_it_was_emptied": {"height_A": 0.92, "neighbours_A": {"Cu": [2.42, 2.42, 2.44, 2.44, 2.44, 2.48, 2.53, 2.53, 2.56, 2.56]}, "next_atom_beyond_those_A": 3.12, "Voronoi_volume_A3": 11.9}, "nearest_atom_to_that_site_now_A": 2.3, "Zn_to_that_A": 3.54, "over_the_lowest_form_eV": {"r²SCAN": 0.22}}, {"form": "G", "Zn": {"height_A": 0.87, "neighbours_A": {"Cu": [2.39, 2.42, 2.45, 2.46, 2.48, 2.63, 2.66, 2.69, 2.81, 2.93, 2.98]}, "next_atom_beyond_those_A": 3.42, "Voronoi_volume_A3": 13.9, "from_the_nearest_Cu_site_A": 0.33, "Bader_charge_e": 0.26}, "emptiest_Cu_site_before_it_was_emptied": {"height_A": 1.76, "neighbours_A": {"Cu": [2.44, 2.44, 2.46, 2.46, 2.51, 2.51, 2.53, 2.53, 2.56, 2.56, 2.56]}, "next_atom_beyond_those_A": 3.27, "Voronoi_volume_A3": 11.7}, "nearest_atom_to_that_site_now_A": 2.16, "Zn_to_that_A": 2.16, "over_the_lowest_form_eV": {"r²SCAN": 0.28}}], "lowest_form_over_the_lowest_state_of_Zn_here_eV": {"r²SCAN": 0.65, "PBEsol": 0.67, "RPBE": 0.5}, "main_hops": [{"hop": 1, "between_forms": ["C", "C"], "atoms_that_move_A": [["Zn", 2.28]], "Zn_at_the_top": {"height_A": 0.09, "neighbours_A": {"Cu": [2.39, 2.4, 2.5, 2.51, 2.51, 2.63, 2.64]}, "next_atom_beyond_those_A": 3.11, "Voronoi_volume_A3": 15.2, "Bader_charge_e": 0.3}, "top_over_its_two_ends_eV": {"r²SCAN": [0.13, 0.13]}, "top_over_the_lowest_form_eV": {"r²SCAN": 0.3}}, {"hop": 2, "between_forms": ["E", "B"], "atoms_that_move_A": [["Zn", 2.16]], "Zn_at_the_top": {"height_A": 0.7, "neighbours_A": {"Cu": [2.37, 2.37, 2.37, 2.38, 2.7, 2.7, 2.7, 2.76, 2.77, 2.89]}, "next_atom_beyond_those_A": 3.35, "Voronoi_volume_A3": 14.0, "Bader_charge_e": 0.26}, "top_over_its_two_ends_eV": {"r²SCAN": [0.2, 0.26]}, "top_over_the_lowest_form_eV": {"r²SCAN": 0.39}}, {"hop": 3, "between_forms": ["one that isn't listed", "B"], "atoms_that_move_A": [["Cu", 2.2]], "Cu_at_the_top": {"height_A": 0.19, "neighbours_A": {"Cu": [2.36, 2.42, 2.44, 2.52, 2.55], "Zn": [2.55]}, "next_atom_beyond_those_A": 2.86, "Voronoi_volume_A3": 14.5, "Bader_charge_e": 0.05}, "top_over_the_lowest_form_eV": {"r²SCAN": 0.42}}, {"hop": 4, "between_forms": ["F", "one that isn't listed"], "atoms_that_move_A": [["Cu", 2.17]], "Cu_at_the_top": {"height_A": 0.21, "neighbours_A": {"Cu": [2.36, 2.42, 2.43, 2.53, 2.55, 2.56], "Zn": [2.79]}, "next_atom_beyond_those_A": 3.08, "Voronoi_volume_A3": 14.5, "Bader_charge_e": 0.07}, "top_over_the_lowest_form_eV": {"r²SCAN": 0.47}}, {"hop": 5, "between_forms": ["C", "F"], "atoms_that_move_A": [["Cu", 2.25]], "Cu_at_the_top": {"height_A": 0.65, "neighbours_A": {"Cu": [2.36, 2.37, 2.38, 2.38, 2.61, 2.65, 2.72, 2.74, 2.96], "Zn": [2.69]}, "next_atom_beyond_those_A": 3.35, "Voronoi_volume_A3": 13.8, "Bader_charge_e": 0.01}, "top_over_its_two_ends_eV": {"r²SCAN": [0.32, 0.28]}, "top_over_the_lowest_form_eV": {"r²SCAN": 0.49}}, {"hop": 6, "between_forms": ["one that isn't listed", "one that isn't listed"], "atoms_that_move_A": [["Cu", 2.37]], "Cu_at_the_top": {"height_A": 0.39, "neighbours_A": {"Cu": [2.44, 2.46, 2.52, 2.55, 2.58, 2.64, 2.78, 2.9, 2.91, 3.03, 3.05, 3.11, 3.14]}, "next_atom_beyond_those_A": 3.46, "Voronoi_volume_A3": 14.5, "Bader_charge_e": 0.08}, "top_over_the_lowest_form_eV": {"r²SCAN": 0.52}}, {"hop": 7, "between_forms": ["D", "G"], "atoms_that_move_A": [["Cu", 2.3]], "Cu_at_the_top": {"height_A": 0.77, "neighbours_A": {"Zn": [2.38], "Cu": [2.38, 2.43, 2.49, 2.6, 2.62, 2.64, 2.84]}, "next_atom_beyond_those_A": 3.19, "Voronoi_volume_A3": 14.6, "Bader_charge_e": 0.04}, "top_over_its_two_ends_eV": {"r²SCAN": [0.35, 0.25]}, "top_over_the_lowest_form_eV": {"r²SCAN": 0.53}}, {"hop": 8, "between_forms": ["one that isn't listed", "one that isn't listed"], "atoms_that_move_A": [["Cu", 2.27]], "Cu_at_the_top": {"height_A": 0.73, "neighbours_A": {"Cu": [2.37, 2.43, 2.51, 2.58, 2.61, 2.65, 2.77], "Zn": [2.38]}, "next_atom_beyond_those_A": 3.19, "Voronoi_volume_A3": 14.5, "Bader_charge_e": 0.03}, "top_over_the_lowest_form_eV": {"r²SCAN": 0.53}}, {"hop": 9, "between_forms": ["D", "one that isn't listed"], "atoms_that_move_A": [["Cu", 2.27]], "Cu_at_the_top": {"height_A": 0.69, "neighbours_A": {"Cu": [2.36, 2.36, 2.38, 2.38, 2.6, 2.66, 2.71, 2.72, 2.88], "Zn": [2.69]}, "next_atom_beyond_those_A": 3.36, "Voronoi_volume_A3": 13.6, "Bader_charge_e": 0.01}, "top_over_the_lowest_form_eV": {"r²SCAN": 0.54}}], "lowest_route_along_[1-10]": {"hops_in_a_repeat": 7, "repeat_A": {"[1-10]": 2.53, "[11-6]": 0.0}, "highest_hop": 5, "migration_barrier_eV": {"r²SCAN": 0.49, "PBEsol": 0.54, "RPBE": 0.44}}, "lowest_route_along_[11-6]": {"hops_in_a_repeat": 26, "repeat_A": {"[1-10]": 0.0, "[11-6]": 11.02}, "highest_hop": 9, "migration_barrier_eV": {"r²SCAN": 0.54, "PBEsol": 0.58, "RPBE": 0.5}}}, {"defect": "Zn as an interstitial, or on a site beside an interstitial Cu atom", "searched": {"PET-MAD": {"starts": 178, "forms": 46, "paths": 443}, "r²SCAN": {"forms": 21, "paths": 6, "further_tops_looked_at": 3}}, "forms": [{"form": "A", "Zn": {"height_A": 2.3, "neighbours_A": {"Cu": [2.53, 2.53, 2.55, 2.6, 2.61, 2.61, 2.62, 2.63, 2.63, 2.68, 2.71, 2.71, 2.73]}, "next_atom_beyond_those_A": 3.64, "Voronoi_volume_A3": 12.4, "from_the_nearest_Cu_site_A": 0.08, "Bader_charge_e": 0.27}, "Cu_atom_farthest_off_a_site": {"height_A": 0.09, "neighbours_A": {"Cu": [2.23, 2.27, 2.3, 2.3, 2.33, 2.34, 2.37, 2.42]}, "next_atom_beyond_those_A": 2.92, "Voronoi_volume_A3": 10.6, "from_the_nearest_Cu_site_A": 1.91}, "Zn_to_that_A": 4.24, "host_atoms_well_off_their_sites": 1, "over_the_lowest_form_eV": {"r²SCAN": 0.0}}, {"form": "B", "Zn": {"height_A": 0.9, "neighbours_A": {"Cu": [2.44, 2.44, 2.44, 2.44, 2.48, 2.49, 2.54, 2.55, 2.62, 2.62]}, "next_atom_beyond_those_A": 3.06, "Voronoi_volume_A3": 12.3, "from_the_nearest_Cu_site_A": 0.11, "Bader_charge_e": 0.24}, "Cu_atom_farthest_off_a_site": {"height_A": 0.09, "neighbours_A": {"Cu": [2.23, 2.27, 2.3, 2.31, 2.33, 2.34, 2.37, 2.42]}, "next_atom_beyond_those_A": 2.93, "Voronoi_volume_A3": 10.7, "from_the_nearest_Cu_site_A": 1.92}, "Zn_to_that_A": 4.48, "host_atoms_well_off_their_sites": 1, "over_the_lowest_form_eV": {"r²SCAN": 0.03}}, {"form": "C", "Zn": {"height_A": 1.07, "neighbours_A": {"Cu": [2.45, 2.46, 2.51, 2.51, 2.52, 2.52, 2.52, 2.55, 2.58, 2.6, 2.64]}, "next_atom_beyond_those_A": 3.09, "Voronoi_volume_A3": 12.2, "from_the_nearest_Cu_site_A": 0.12, "Bader_charge_e": 0.26}, "Cu_atom_farthest_off_a_site": {"height_A": 0.1, "neighbours_A": {"Cu": [2.23, 2.28, 2.29, 2.32, 2.32, 2.36, 2.36, 2.41]}, "next_atom_beyond_those_A": 3.0, "Voronoi_volume_A3": 10.7, "from_the_nearest_Cu_site_A": 1.92}, "Zn_to_that_A": 3.09, "host_atoms_well_off_their_sites": 1, "over_the_lowest_form_eV": {"r²SCAN": 0.06}}, {"form": "D", "Zn": {"height_A": 1.78, "neighbours_A": {"Cu": [2.43, 2.44, 2.46, 2.47, 2.5, 2.53, 2.53, 2.55, 2.57, 2.59, 2.59]}, "next_atom_beyond_those_A": 3.25, "Voronoi_volume_A3": 11.8, "from_the_nearest_Cu_site_A": 0.07, "Bader_charge_e": 0.22}, "Cu_atom_farthest_off_a_site": {"height_A": 0.09, "neighbours_A": {"Cu": [2.23, 2.27, 2.29, 2.31, 2.32, 2.35, 2.36, 2.4]}, "next_atom_beyond_those_A": 2.97, "Voronoi_volume_A3": 10.6, "from_the_nearest_Cu_site_A": 1.92}, "Zn_to_that_A": 6.27, "host_atoms_well_off_their_sites": 1, "over_the_lowest_form_eV": {"r²SCAN": 0.07}}, {"form": "E", "Zn": {"height_A": 0.09, "neighbours_A": {"Cu": [2.24, 2.3, 2.31, 2.33, 2.34, 2.36, 2.38, 2.4]}, "next_atom_beyond_those_A": 3.05, "Voronoi_volume_A3": 10.9, "from_the_nearest_Cu_site_A": 1.91, "Bader_charge_e": 0.14}, "over_the_lowest_form_eV": {"r²SCAN": 0.11}}], "lowest_form_over_the_lowest_state_of_Zn_here_eV": {"r²SCAN": 0.78, "PBEsol": 0.8, "RPBE": 0.69}, "main_hops": [{"hop": 1, "between_forms": ["E", "E"], "atoms_that_move_A": [["Zn", 2.53]], "Zn_at_the_top": {"height_A": 0.06, "neighbours_A": {"Cu": [2.22, 2.32, 2.32, 2.34, 2.35, 2.66, 2.67, 2.75, 2.76]}, "next_atom_beyond_those_A": 3.14, "Voronoi_volume_A3": 12.2, "Bader_charge_e": 0.24}, "top_over_its_two_ends_eV": {"r²SCAN": [0.27, 0.27]}, "top_over_the_lowest_form_eV": {"r²SCAN": 0.38}}, {"hop": 2, "between_forms": ["one that isn't listed", "E"], "atoms_that_move_A": [["Cu", 2.26], ["Cu", 2.19], ["Zn", 2.15]], "Zn_at_the_top": {"height_A": 0.11, "neighbours_A": {"Cu": [2.28, 2.29, 2.35, 2.43, 2.53, 2.54, 2.72]}, "next_atom_beyond_those_A": 2.95, "Voronoi_volume_A3": 12.9, "Bader_charge_e": 0.26}, "top_over_the_lowest_form_eV": {"r²SCAN": 0.49}}, {"hop": 3, "between_forms": ["B", "one that isn't listed"], "atoms_that_move_A": [["Cu", 2.17], ["Cu", 2.1], ["Cu", 2.03]], "Cu_at_the_top": {"height_A": 0.9, "neighbours_A": {"Cu": [2.29, 2.3, 2.31, 2.35, 2.44, 2.53, 2.53, 2.67, 2.74, 2.91], "Zn": [2.74]}, "next_atom_beyond_those_A": 3.24, "Voronoi_volume_A3": 11.4, "Bader_charge_e": -0.04}, "top_over_the_lowest_form_eV": {"r²SCAN": 0.52}}, {"hop": 4, "between_forms": ["one that isn't listed", "one that isn't listed"], "atoms_that_move_A": [["Zn", 2.23], ["Cu", 2.17], ["Cu", 2.06]], "Zn_at_the_top": {"height_A": 0.83, "neighbours_A": {"Cu": [2.35, 2.36, 2.37, 2.42, 2.43, 2.48, 2.59, 2.6, 2.76, 2.84, 2.9]}, "next_atom_beyond_those_A": 3.32, "Voronoi_volume_A3": 12.0, "Bader_charge_e": 0.22}, "top_over_the_lowest_form_eV": {"r²SCAN": 0.55}}, {"hop": 5, "between_forms": ["B", "E"], "atoms_that_move_A": [["Cu", 2.27], ["Cu", 2.21], ["Zn", 2.05]], "Zn_at_the_top": {"height_A": 0.14, "neighbours_A": {"Cu": [2.27, 2.3, 2.33, 2.36, 2.37, 2.45, 2.47, 2.53]}, "next_atom_beyond_those_A": 2.84, "Voronoi_volume_A3": 11.6, "Bader_charge_e": 0.19}, "top_over_its_two_ends_eV": {"r²SCAN": [0.53, 0.45]}, "top_over_the_lowest_form_eV": {"r²SCAN": 0.56}}], "lowest_route_along_[1-10]": {"hops_in_a_repeat": 1, "repeat_A": {"[1-10]": 2.53, "[11-6]": 0.0}, "highest_hop": 1, "migration_barrier_eV": {"r²SCAN": 0.38, "PBEsol": 0.38, "RPBE": 0.31}}, "lowest_route_along_[11-6]": {"hops_in_a_repeat": 10, "repeat_A": {"[1-10]": 0.0, "[11-6]": 11.02}, "highest_hop": 5, "migration_barrier_eV": {"r²SCAN": 0.56, "PBEsol": 0.55, "RPBE": 0.47}}}], "result": {"in the perfect crystal": {"carried_in_r²SCAN_by": "Zn in place of Cu, with one Cu vacancy", "activation_energy_eV": {"r²SCAN": 1.91, "PBEsol": 2.01, "RPBE": 1.64}}, "along [1-10]": {"carried_in_r²SCAN_by": "Zn in place of Cu, with one Cu vacancy", "activation_energy_eV": {"r²SCAN": 1.14, "PBEsol": 1.18, "RPBE": 0.94}}, "along [11-6]": {"carried_in_r²SCAN_by": "Zn in place of Cu, with one Cu vacancy", "activation_energy_eV": {"r²SCAN": 1.18, "PBEsol": 1.26, "RPBE": 1.01}}, "segregation_energy_eV_negative_if_bound": {"r²SCAN": -0.08, "PBEsol": -0.08, "RPBE": -0.06}, "easiest_top_over_the_lowest_state_in_the_perfect_crystal_eV": {"r²SCAN": 1.06, "PBEsol": 1.1, "RPBE": 0.88}, "easiest_direction_less_the_perfect_crystal_eV": {"r²SCAN": -0.77, "PBEsol": -0.83, "RPBE": -0.7}, "agreement": "The methods agree on the sign. In r²SCAN, PBEsol and RPBE the activation energy is lower along the boundary. They span 0.13 eV, or 16% of the largest.", "with_the_segregation_energy_counted": {"about": "That difference plus the segregation energy is the change in the activation energy of the flux of Zn, while it's dilute and in equilibrium with the perfect crystal. A strongly bound one soon fills its sites, and then gains less.", "easiest_direction_less_the_perfect_crystal_eV": {"r²SCAN": -0.84, "PBEsol": -0.91, "RPBE": -0.76}, "agreement": "The methods agree on the sign. In r²SCAN, PBEsol and RPBE that flux has a lower activation energy along the boundary. They span 0.15 eV, or 16% of the largest."}, "log10_rates": {"about": "The common logarithm of (kT/h) exp(−E/kT), per second, with that activation energy as E. The prefactor is assumed, and entropies and correlation are left out, so it may be off by a few powers of ten.", "at_100_C": {"easiest direction": {"r²SCAN": -2.5, "PBEsol": -3.0, "RPBE": 0.2, "spread": 3.2}, "perfect crystal": {"r²SCAN": -12.9, "PBEsol": -14.3, "RPBE": -9.3, "spread": 5.0}}, "at_400_C": {"easiest direction": {"r²SCAN": 4.6, "PBEsol": 4.3, "RPBE": 6.1, "spread": 1.8}, "perfect crystal": {"r²SCAN": -1.2, "PBEsol": -1.9, "RPBE": 0.9, "spread": 2.8}}}}, "structures": {"of": "Zn in place of Cu, with one Cu vacancy, at the boundary, relaxed in r²SCAN", "cell_A": [[10.1135, 0.0, 0.0], [5.0567, 11.0209, 0.0], [0.0, 0.0, 23.4153]], "boundary_at_z_A": 11.71, "symbols": "Cu Cu Cu Cu Cu Cu Cu Cu Cu Cu Cu Cu Cu Cu Cu Cu Cu Cu Cu Cu Cu Cu Cu Cu Cu Cu Cu Cu Cu Cu Cu Cu Cu Cu Cu Cu Cu Cu Cu Cu Cu Cu Cu Cu Cu Cu Cu Cu Cu Cu Cu Cu Cu Cu Cu Cu Cu Cu Cu Cu Cu Cu Cu Cu Cu Cu Cu Cu Cu Cu Cu Cu Cu Cu Cu Cu Cu Cu Cu Cu Cu Cu Cu Cu Cu Cu Cu Cu Cu Cu Cu Cu Cu Cu Cu Cu Cu Cu Cu Cu Cu Cu Cu Cu Cu Cu Cu Cu Cu Cu Cu Cu Cu Cu Cu Cu Cu Cu Cu Cu Cu Cu Cu Cu Cu Cu Cu Cu Cu Cu Cu Cu Cu Cu Cu Cu Cu Cu Cu Cu Cu Cu Cu Cu Cu Cu Cu Cu Cu Cu Cu Cu Cu Cu Cu Cu Cu Cu Cu Cu Cu Cu Cu Cu Cu Cu Cu Cu Cu Cu Cu Cu Cu Cu Cu Cu Cu Cu Cu Cu Cu Cu Cu Cu Cu Cu Cu Cu Cu Cu Cu Cu Cu Cu Cu Cu Cu Cu Cu Cu Cu Cu Cu Cu Cu Cu Cu Cu Cu Cu Cu Cu Cu Cu Cu Cu Cu Cu Cu Cu Cu Cu Zn", "lowest_form_A": [[1.26, 10.59, 0.04], [1.26, 7.37, 0.92], [0.0, 1.46, 1.1], [1.26, 3.48, 1.74], [0.0, 9.27, 1.76], [0.0, 3.76, 21.65], [1.26, 8.99, 21.68], [0.0, 6.97, 22.31], [1.26, 1.86, 22.49], [1.26, 5.08, 23.37], [3.79, 10.59, 0.04], [3.79, 7.37, 0.92], [2.53, 1.46, 1.1], [3.79, 3.48, 1.74], [2.53, 9.27, 1.76], [2.53, 3.76, 21.65], [3.79, 8.99, 21.68], [2.53, 6.97, 22.31], [3.79, 1.86, 22.49], [3.79, 5.08, 23.37], [6.32, 10.59, 0.04], [6.32, 7.37, 0.92], [5.06, 1.46, 1.1], [6.32, 3.48, 1.74], [5.06, 9.27, 1.76], [5.06, 3.76, 21.65], [6.32, 8.99, 21.68], [5.06, 6.97, 22.31], [6.32, 1.86, 22.49], [6.32, 5.08, 23.37], [8.85, 10.59, 0.04], [8.85, 7.37, 0.92], [7.58, 1.46, 1.1], [8.85, 3.48, 1.74], [7.58, 9.27, 1.76], [7.58, 3.76, 21.65], [8.85, 8.99, 21.68], [7.58, 6.97, 22.31], [8.85, 1.86, 22.49], [8.85, 5.08, 23.37], [-0.0, 5.63, 2.31], [1.26, 0.13, 2.72], [1.26, 7.7, 3.34], [-0.0, 2.15, 3.49], [1.26, 4.24, 4.11], [-0.0, 9.7, 4.28], [-0.0, 6.26, 4.92], [1.26, 0.69, 5.16], [-0.0, 2.75, 5.86], [1.26, 8.26, 5.85], [1.26, 4.8, 6.55], [-0.0, 10.27, 6.79], [-0.0, 6.83, 7.42], [1.26, 1.25, 7.62], [-0.0, 3.34, 8.24], [1.26, 8.82, 8.36], [1.26, 5.36, 8.95], [-0.01, 10.91, 9.4], [0.02, 7.22, 9.97], [1.26, 2.04, 10.02], [0.02, 4.1, 10.61], [1.25, 9.18, 10.74], [1.27, 0.38, 11.75], [1.26, 3.78, 12.64], [0.03, 9.46, 12.81], [0.01, 1.77, 13.43], [-0.01, 5.4, 14.07], [1.26, 10.88, 14.39], [1.26, 3.32, 15.04], [0.01, 8.86, 15.18], [1.26, 6.79, 15.79], [-0.0, 1.32, 15.96], [0.0, 4.76, 16.63], [1.26, 10.33, 16.84], [0.0, 8.27, 17.56], [1.26, 2.75, 17.55], [1.26, 6.21, 18.26], [0.0, 0.75, 18.48], [0.0, 4.18, 19.12], [1.26, 9.76, 19.29], [-0.0, 7.67, 19.93], [1.26, 2.19, 20.07], [1.26, 5.64, 20.69], [-0.0, 0.12, 21.1], [2.53, 5.63, 2.31], [3.79, 0.13, 2.72], [3.79, 7.7, 3.34], [2.53, 2.15, 3.49], [3.79, 4.24, 4.12], [2.53, 9.7, 4.28], [2.53, 6.26, 4.92], [3.79, 0.69, 5.16], [2.53, 2.74, 5.86], [3.79, 8.26, 5.86], [3.79, 4.81, 6.56], [2.53, 10.27, 6.79], [2.53, 6.83, 7.42], [3.79, 1.26, 7.61], [2.53, 3.34, 8.24], [3.79, 8.82, 8.37], [3.78, 5.38, 8.98], [2.53, 10.91, 9.4], [2.5, 7.22, 9.97], [3.78, 2.04, 10.02], [2.5, 4.1, 10.61], [3.78, 9.14, 10.78], [3.73, 5.96, 11.69], [3.8, 0.38, 11.76], [3.78, 3.68, 12.63], [2.5, 9.46, 12.81], [3.76, 7.51, 13.49], [2.52, 1.77, 13.43], [2.54, 5.39, 14.07], [3.78, 10.88, 14.38], [3.79, 3.31, 15.04], [2.52, 8.86, 15.19], [3.79, 6.78, 15.85], [2.53, 1.32, 15.96], [2.53, 4.76, 16.63], [3.79, 10.33, 16.84], [2.53, 8.27, 17.56], [3.79, 2.75, 17.55], [3.8, 6.2, 18.28], [2.53, 0.75, 18.48], [2.53, 4.18, 19.12], [3.79, 9.76, 19.29], [2.53, 7.67, 19.93], [3.79, 2.19, 20.07], [3.79, 5.64, 20.7], [2.53, 0.12, 21.1], [5.06, 5.63, 2.31], [6.32, 0.13, 2.72], [6.32, 7.7, 3.34], [5.06, 2.15, 3.49], [6.32, 4.24, 4.12], [5.06, 9.7, 4.29], [5.06, 6.26, 4.92], [6.32, 0.69, 5.15], [5.06, 2.75, 5.86], [6.32, 8.27, 5.86], [6.32, 4.81, 6.56], [5.06, 10.27, 6.8], [5.06, 6.83, 7.42], [6.32, 1.26, 7.61], [5.05, 3.34, 8.24], [6.32, 8.82, 8.38], [6.32, 5.37, 8.98], [5.06, 10.9, 9.42], [5.04, 7.23, 9.94], [6.32, 2.04, 10.02], [5.04, 4.09, 10.62], [6.32, 9.12, 10.79], [6.32, 5.96, 11.68], [6.32, 0.39, 11.77], [6.32, 3.67, 12.63], [5.05, 9.51, 12.8], [6.32, 7.52, 13.48], [5.05, 1.76, 13.45], [5.06, 5.38, 14.04], [6.32, 10.89, 14.39], [6.32, 3.32, 15.04], [5.05, 8.87, 15.19], [6.32, 6.78, 15.84], [5.06, 1.32, 15.97], [5.06, 4.75, 16.63], [6.32, 10.33, 16.84], [5.06, 8.27, 17.57], [6.32, 2.75, 17.55], [6.32, 6.2, 18.27], [5.06, 0.75, 18.49], [5.06, 4.18, 19.13], [6.32, 9.76, 19.3], [5.06, 7.67, 19.93], [6.32, 2.18, 20.07], [6.32, 5.64, 20.7], [5.06, 0.12, 21.1], [7.58, 5.63, 2.31], [8.85, 0.13, 2.72], [8.85, 7.7, 3.34], [7.58, 2.15, 3.49], [8.85, 4.24, 4.12], [7.58, 9.7, 4.29], [7.58, 6.26, 4.92], [8.85, 0.69, 5.16], [7.58, 2.75, 5.86], [8.85, 8.27, 5.86], [8.85, 4.81, 6.56], [7.58, 10.27, 6.8], [7.58, 6.83, 7.42], [8.85, 1.26, 7.61], [7.58, 3.34, 8.24], [8.85, 8.82, 8.37], [8.86, 5.37, 8.98], [7.58, 10.9, 9.42], [7.59, 7.23, 9.94], [8.85, 2.04, 10.02], [7.59, 4.09, 10.62], [8.85, 9.14, 10.78], [8.9, 5.95, 11.69], [8.84, 0.39, 11.76], [8.86, 3.68, 12.63], [7.59, 9.51, 12.81], [8.88, 7.51, 13.49], [7.59, 1.76, 13.45], [7.58, 5.38, 14.04], [8.86, 10.88, 14.38], [8.85, 3.31, 15.04], [7.59, 8.87, 15.19], [8.85, 6.78, 15.85], [7.58, 1.32, 15.97], [7.59, 4.76, 16.63], [8.85, 10.33, 16.84], [7.58, 8.27, 17.57], [8.85, 2.75, 17.55], [8.85, 6.2, 18.28], [7.58, 0.75, 18.48], [7.58, 4.18, 19.13], [8.85, 9.76, 19.29], [7.58, 7.67, 19.93], [8.85, 2.19, 20.07], [8.85, 5.64, 20.7], [7.58, 0.12, 21.1], [1.26, 7.05, 12.42]], "top_of_the_easiest_route_A": [[1.26, 10.59, 0.04], [1.26, 7.37, 0.92], [0.0, 1.46, 1.1], [1.26, 3.48, 1.74], [0.0, 9.27, 1.76], [0.0, 3.76, 21.65], [1.26, 8.99, 21.68], [0.0, 6.97, 22.31], [1.26, 1.86, 22.49], [1.26, 5.08, 23.37], [3.79, 10.59, 0.04], [3.79, 7.37, 0.92], [2.53, 1.46, 1.1], [3.79, 3.48, 1.74], [2.53, 9.27, 1.76], [2.53, 3.76, 21.65], [3.79, 8.99, 21.68], [2.53, 6.97, 22.31], [3.79, 1.86, 22.49], [3.79, 5.08, 23.37], [6.32, 10.59, 0.04], [6.32, 7.37, 0.92], [5.06, 1.46, 1.1], [6.32, 3.48, 1.74], [5.06, 9.27, 1.76], [5.06, 3.76, 21.65], [6.32, 8.99, 21.68], [5.06, 6.97, 22.31], [6.32, 1.86, 22.49], [6.32, 5.08, 23.37], [8.85, 10.59, 0.04], [8.85, 7.37, 0.92], [7.58, 1.46, 1.1], [8.85, 3.48, 1.74], [7.58, 9.27, 1.76], [7.58, 3.76, 21.65], [8.85, 8.99, 21.68], [7.58, 6.97, 22.31], [8.85, 1.86, 22.49], [8.85, 5.08, 23.37], [-0.0, 5.62, 2.31], [1.26, 0.12, 2.72], [1.26, 7.68, 3.34], [-0.0, 2.15, 3.49], [1.26, 4.23, 4.12], [-0.0, 9.67, 4.28], [-0.0, 6.24, 4.92], [1.26, 0.67, 5.14], [-0.0, 2.73, 5.86], [1.26, 8.23, 5.86], [1.26, 4.78, 6.57], [-0.01, 10.23, 6.78], [-0.0, 6.79, 7.44], [1.26, 1.23, 7.58], [-0.0, 3.32, 8.24], [1.26, 8.8, 8.35], [1.28, 5.32, 9.02], [0.0, 10.83, 9.38], [0.01, 7.21, 9.94], [1.24, 1.96, 9.95], [0.01, 4.02, 10.66], [1.27, 9.11, 10.78], [1.27, 0.39, 11.75], [1.33, 3.78, 12.71], [0.0, 9.54, 12.8], [1.26, 7.54, 13.5], [0.02, 1.82, 13.42], [-0.02, 5.42, 14.1], [1.27, 10.93, 14.36], [1.26, 3.32, 15.07], [0.0, 8.92, 15.2], [1.25, 6.85, 15.91], [0.0, 1.34, 15.96], [0.0, 4.78, 16.64], [1.27, 10.37, 16.82], [-0.0, 8.32, 17.58], [1.26, 2.76, 17.56], [1.26, 6.23, 18.3], [-0.0, 0.76, 18.48], [0.0, 4.19, 19.13], [1.26, 9.78, 19.3], [-0.0, 7.68, 19.94], [1.26, 2.19, 20.07], [1.26, 5.64, 20.7], [0.0, 0.12, 21.1], [2.53, 5.62, 2.31], [3.79, 0.12, 2.71], [3.79, 7.68, 3.34], [2.53, 2.15, 3.48], [3.79, 4.23, 4.11], [2.52, 9.68, 4.28], [2.53, 6.24, 4.92], [3.79, 0.67, 5.13], [2.52, 2.73, 5.84], [3.79, 8.24, 5.85], [3.79, 4.78, 6.56], [2.52, 10.24, 6.78], [2.53, 6.79, 7.42], [3.79, 1.22, 7.56], [2.52, 3.3, 8.22], [3.79, 8.81, 8.35], [3.79, 5.3, 9.03], [2.53, 10.86, 9.38], [2.55, 7.25, 9.89], [3.79, 1.92, 9.91], [2.53, 3.9, 10.62], [3.79, 9.15, 10.77], [3.8, 0.38, 11.72], [3.8, 4.91, 12.36], [2.54, 9.51, 12.8], [3.8, 7.37, 13.22], [2.56, 1.84, 13.36], [2.47, 5.46, 14.24], [3.8, 10.94, 14.37], [3.8, 3.4, 14.9], [2.55, 8.89, 15.17], [3.8, 6.84, 15.85], [2.54, 1.37, 15.92], [2.54, 4.77, 16.66], [3.8, 10.35, 16.82], [2.53, 8.31, 17.57], [3.8, 2.76, 17.53], [3.79, 6.23, 18.28], [2.53, 0.77, 18.47], [2.53, 4.19, 19.13], [3.79, 9.78, 19.3], [2.53, 7.68, 19.93], [3.79, 2.19, 20.07], [3.79, 5.65, 20.7], [2.53, 0.13, 21.1], [5.06, 5.62, 2.31], [6.32, 0.12, 2.72], [6.32, 7.68, 3.34], [5.05, 2.15, 3.48], [6.32, 4.23, 4.12], [5.05, 9.68, 4.28], [5.05, 6.24, 4.93], [6.32, 0.67, 5.14], [5.05, 2.73, 5.84], [6.31, 8.23, 5.86], [6.32, 4.78, 6.57], [5.05, 10.25, 6.78], [5.05, 6.79, 7.44], [6.32, 1.23, 7.58], [5.05, 3.3, 8.22], [6.32, 8.79, 8.36], [6.29, 5.33, 9.03], [5.05, 10.87, 9.38], [5.02, 7.24, 9.92], [6.33, 1.95, 9.95], [5.04, 3.9, 10.62], [6.3, 9.11, 10.78], [6.14, 5.95, 11.66], [6.33, 0.39, 11.74], [6.26, 3.79, 12.71], [5.05, 9.51, 12.8], [6.34, 7.53, 13.46], [5.04, 1.84, 13.36], [5.13, 5.46, 14.24], [6.33, 10.94, 14.36], [6.33, 3.32, 15.07], [5.05, 8.88, 15.16], [6.35, 6.85, 15.89], [5.05, 1.37, 15.92], [5.06, 4.77, 16.65], [6.32, 10.37, 16.82], [5.06, 8.31, 17.56], [6.32, 2.76, 17.56], [6.32, 6.23, 18.29], [5.06, 0.77, 18.47], [5.06, 4.19, 19.13], [6.32, 9.78, 19.3], [5.06, 7.68, 19.93], [6.32, 2.19, 20.07], [6.32, 5.64, 20.7], [5.06, 0.13, 21.1], [7.58, 5.62, 2.32], [8.85, 0.12, 2.72], [8.85, 7.68, 3.34], [7.58, 2.15, 3.49], [8.85, 4.23, 4.12], [7.58, 9.67, 4.28], [7.58, 6.24, 4.93], [8.85, 0.68, 5.15], [7.58, 2.73, 5.86], [8.85, 8.23, 5.86], [8.84, 4.78, 6.58], [7.58, 10.23, 6.78], [7.58, 6.79, 7.44], [8.85, 1.24, 7.6], [7.58, 3.32, 8.24], [8.84, 8.78, 8.37], [8.84, 5.33, 9.02], [7.58, 10.83, 9.38], [7.55, 7.21, 9.95], [8.84, 2.0, 9.99], [7.55, 4.02, 10.66], [8.84, 9.1, 10.78], [8.8, 5.96, 11.68], [8.86, 0.41, 11.76], [8.85, 3.73, 12.68], [7.58, 9.54, 12.8], [8.86, 7.55, 13.47], [7.57, 1.82, 13.42], [7.61, 5.42, 14.08], [8.85, 10.95, 14.35], [8.85, 3.32, 15.06], [7.59, 8.92, 15.19], [8.85, 6.83, 15.86], [7.59, 1.34, 15.96], [7.59, 4.78, 16.64], [8.85, 10.38, 16.82], [7.59, 8.32, 17.58], [8.85, 2.76, 17.56], [8.85, 6.23, 18.28], [7.59, 0.76, 18.48], [7.59, 4.19, 19.13], [8.85, 9.79, 19.3], [7.58, 7.68, 19.93], [8.85, 2.19, 20.07], [8.85, 5.65, 20.7], [7.58, 0.12, 21.1], [1.43, 5.98, 11.67]]}, "run_times": ["search for forms and paths on the learned potential PET-MAD, 20 runs (107 to 225 atoms): 1 to 2,328 s each on 8 vCPUs (AMD EPYC, AMD EPYC 9755, Intel Xeon).", "search for forms and paths on the learned potential PET-MAD, 2 runs (223 to 225 atoms): 3,651 to 11,005 s each on 16 vCPUs (AMD EPYC 9755).", "force constants on the learned potential PET-MAD, from which DFT's optimiser starts, 29 runs (223 to 225 atoms): 72 to 471 s each on 8 vCPUs (AMD EPYC 9755).", "r²SCAN relaxations of forms, paths and saddles in the DFT code, 36 runs (223 to 225 atoms): 13 to 120 s each on one H100.", "r²SCAN single point, with a search for lower electronic states, in the DFT code, 29 runs (223 to 225 atoms): 61 to 85 s each on one H100.", "PBEsol stresses of the perfect crystal, for its lattice, in the DFT code (1 atoms): 4 s on 16 vCPUs (AMD EPYC).", "PBEsol single point, with a search for lower electronic states, in the DFT code, 12 runs (223 to 225 atoms): 35 to 43 s each on one H100.", "RPBE stresses of the perfect crystal, for its lattice, in the DFT code (1 atoms): 5 s on 16 vCPUs (AMD EPYC).", "RPBE single point, with a search for lower electronic states, in the DFT code, 12 runs (223 to 225 atoms): 33 to 48 s each on one H100.", "r²SCAN single point, with a search for lower electronic states, in the DFT code, 7 runs (107 to 224 atoms): 29 to 56 s each on one H200.", "PBEsol single point, with a search for lower electronic states, in the DFT code (224 atoms): 35 s on one H200.", "RPBE single point, with a search for lower electronic states, in the DFT code (224 atoms): 37 s on one H200.", "r²SCAN relaxations of forms, paths and saddles in the DFT code, 11 runs (107 to 108 atoms): 127 to 453 s each on 8 vCPUs (AMD EPYC, Intel Xeon).", "PBEsol single point, with a search for lower electronic states, in the DFT code, 5 runs (107 to 108 atoms): 311 to 593 s each on 8 vCPUs (AMD EPYC, Intel Xeon).", "RPBE single point, with a search for lower electronic states, in the DFT code, 5 runs (107 to 108 atoms): 339 to 633 s each on 8 vCPUs (AMD EPYC, Intel Xeon).", "r²SCAN single point, with a search for lower electronic states, in the DFT code (108 atoms): 371 s on 16 vCPUs (AMD EPYC)."]}